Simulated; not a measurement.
{"formula": "Mg2TiPt9", "space_group": "P4/mmm", "property": "optical response and colour of a metal", "method": {"name": "r²SCAN", "program": "dft", "known_error": "In our tests on 21 metals, its reflectance near 633 nm missed the measured one by 4 percentage points in the median, but by 19 to 28 in copper, TiN and AuAl₂, and in an earlier test by 38 in VN."}, "notes": ["The spectrum is that of independent particles, without local fields or spin–orbit coupling. The free electrons' damping isn't calculated, but taken as 0.1 eV. The transitions between bands are smeared by 0.1 eV, and their lifetimes, which would smooth peaks and dips, are left out.", "A reflectance is a flat surface's at normal incidence, and the colour is that of its mirror reflection in daylight. They and ε are means over polarisations. The film is free-standing and has that mean ε, and the sunlight is AM1.5G. The sphere is far smaller than the wavelength, and a value for a range is a mean over photon energy. The dip is the lowest clear local minimum from 390 to 750 nm, and its place is only rough.", "The lowest plasmon is taken as the first energy at which ε₁ rises through zero with an ε₂ under 2, or under 5 if that zero is sharp. The strongest peak of energy loss can lie far higher. Over 8 eV ε₁ often grazes zero, so the plasmon can be many eV wide, and another zero could have counted. Its energy hasn't been tested against measurement."], "structure": {"cell": {"a": 3.924, "c": 11.758}, "sites": [["Mg", "2g", 0, 0, 0.3351], ["Ti", "1a", 0, 0, 0], ["Pt", "1c", 0.5, 0.5, 0], ["Pt", "2e", 0, 0.5, 0.5], ["Pt", "2h", 0.5, 0.5, 0.3318], ["Pt", "4i", 0, 0.5, 0.1628]], "relaxed_in": "r²SCAN", "starting_structure": "a calculated one from the Alexandria database"}, "values": {"unscreened_plasma_energy_of_free_electrons_eV": 4.82, "least_unscreened_plasma_energy_over_polarisations_eV": 4.35, "polarisation_of_plasmon_and_onset": "across c", "lowest_plasmon_eV": 21.17, "interband_onset_eV": null, "reflectance_percent": {"450 nm": 66, "550 nm": 68, "633 nm": 66, "650 nm": 65}, "permittivity_at_633_nm": {"ε1": -0.12, "ε2": 47}, "dip_in_reflectance": {"wavelength_nm": 390, "reflectance_percent": 58}, "interband_ε2": {"0.5 eV": 28, "0.75 eV": 37, "1 eV": 35, "1.25 eV": 37, "1.5 eV": 34, "2 eV": 46, "3 eV": 16, "5 eV": 5.1}, "plasmonic_quality_−ε1/ε2_at_633_nm": 0.0, "colour_CIELAB": {"L*": 86, "a*": -1, "b*": 3, "C*": 3}, "sunlight_absorbed_by_an_opaque_piece_percent": 36, "daylight_through_a_10_nm_film_percent": 11, "width_of_hyperbolic_range_eV": 0.0, "absorption_of_a_small_sphere_in_water_um2_per_um3": {"400 to 700 nm": 10, "700 to 1350 nm": 3.5}, "mean_interband_ε2_from_800_to_2500_nm": 35}, "ground_state": {"method": "r²SCAN", "program": "dft", "energy_above_hull_meV_per_atom": 4, "magnetic_order": "none"}, "notes_on_the_results": {"notes": ["The free electrons' plasma energy is 4.82 eV (5.0 across c and 4.3 along c). The plasmon is given for light polarised across c, where the crystal conducts best. That polarisation's ε₁ first rises through zero at 0.94 eV, but with an ε₂ of 35 that is too damped to count as a plasmon. The lowest zero that is sharp, or has little loss, is the plasmon at 21.17 eV.", "Up to 8 eV, the mean ε₂ of the transitions between bands has a local peak of 46 at 1.9 eV. For light polarised across c, the ε₂ of the transitions between bands is already over 1 at 0.3 eV, the lowest energy that is looked at, so no onset is given. A clear window, in which it stays under 1 just above the plasmon, is looked for only where the plasmon lies under 5 eV.", "At 633 nm, by axis, ε is 0.66 + 45i across c and −1.7 + 51i along c. Depending on the polarisation, it reflects 66% across c and 68% along c, a contrast of 2 points.", "The absorption of a small sphere of it in water has no strong, clear peak between 0.5 and 5 eV, but rises to 104 μm² per μm³ by 5 eV. The sphere's plasmon needs ε₁ near −3.5 and a small ε₂."]}, "run_times": {"this_property": ["r²SCAN single point with independent-particle optics (12 atoms, 324 k-points, 162-point k-mesh for the optics, 205 bands, k·p interpolation between the k-points): 2.4 min on 4 vCPUs (AMD EPYC)."]}}